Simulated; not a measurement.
{"formula": "Ni6ZnB3", "space_group": "Cmc2_1", "property": "plasma frequency and Fermi velocity", "method": {"name": "r²SCAN", "program": "The DFT code and BoltzTraP2 26.3.1", "known_error": "In our tests on 28 metals, its plasma frequencies missed the measured ones by 13% in the median and were mostly too high, most of all in the magnets Fe and FeSn, at 1.7 and 2.6 times the measured."}, "notes": ["BoltzTraP2 interpolated the bands from 1267 irreducible k-points. The sums over the Fermi surface are at 300 K, without spin–orbit coupling. The plasma frequency is Drude's, unscreened. All electrons are taken to have one mean free path λ, which isn't calculated. Correlations that make electrons heavier are left out."], "values": {"plasma_frequency_eV": 2.61, "rms_fermi_velocity_1e5_m_per_s": 2.63, "resistivity_times_mean_free_path_1e-16_ohm_m2": 20.3, "lowest_plasma_frequency_eV": 1.94, "highest_plasma_frequency_eV": 2.93, "resistivity_times_mean_free_path_along_best_axis_1e-16_ohm_m2": 16.7, "resistivity_times_mean_free_path_along_worst_axis_1e-16_ohm_m2": 34.9}, "structure": {"cell": {"a": 7.874, "b": 9.395, "c": 5.152}, "sites": [["Ni", "4a", 0, 0.0154, 0], ["Ni", "4a", 0, 0.2273, 0.3089], ["Ni", "8b", 0.1652, 0.461, 0.4295], ["Ni", "8b", 0.2389, 0.2968, 0.0609], ["Zn", "4a", 0, 0.2856, 0.7603], ["B", "4a", 0, 0.4092, 0.1321], ["B", "8b", 0.1899, 0.1012, 0.2336]], "relaxed_in": "r²SCAN", "starting_structure": "a calculated one from the Alexandria database"}, "ground_state": {"method": "r²SCAN", "program": "dft", "energy_above_hull_meV_per_atom": 83, "magnetic_order": "none"}, "notes_on_the_results": {"notes": ["The plasma frequency is 2.93 eV along b, 2.86 along a and 1.94 along c, with a root mean square of 2.61. On their own k-mesh, these sums have 0.36 states per eV and atom at the Fermi level.", "The resistivity times λ is 16.7 × 10⁻¹⁶ Ω m² along b, 16.9 along a and 34.9 along c, with a harmonic mean of 20.3."]}, "run_times": {"this_property": ["r²SCAN single point with band energies, 8 runs (20 atoms, 240 k-points): from 39 s (bands at 80 k-points) to 2.7 min (bands at 320 k-points) on 16 vCPUs (Intel Xeon), summing to 12 min.", "BoltzTraP2, band interpolation and Boltzmann transport, 4 runs (20 atoms): from 2 s (7 bands, 80 irreducible k-points) to 6 s (8 bands, 1,267 irreducible k-points) on 4 vCPUs (AMD EPYC), summing to 12 s.", "Together these used 3.3 vCPU-hours."]}}